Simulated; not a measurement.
{"formula": "La2MnZrS6", "space_group": "P2_1/c", "property": "electronic permittivity and Born charges", "method": {"name": "HSE06 perturbation theory, with the ions held, on the structure from r²SCAN, in its magnetic order and averaged over that order's domains", "program": "dft", "known_error": "In our tests of HSE06 on 15 magnetic insulators, beside four in which it gave no value or didn't finish, the electronic permittivity was typically 6% from the measured one, and no crystal's mean error was much over 10%, except in two compounds of Eu, whose values were 20 and 51% too high."}, "notes": ["The indices and the reflectance, at normal incidence, hold well below the gap and above the vibrations, and the polarisability is by Clausius and Mossotti's relation. A single permittivity is a mean over directions, and the single index and the reflectance follow from the mean electronic permittivity. The principal indices are listed lowest first, and the birefringence is their spread.", "Tensors have x along a and y in the plane of a and b, and a Born tensor is that of the atom at its site's listed position, with a row for each direction of the field. An element's sites are numbered in the structure's order.", "The structure's stability wasn't tested in HSE06.", "The remaining notes are on the crystal's structure and ground state.", "r²SCAN can choose the wrong magnetic order, or give one to a crystal that really has none."], "caution": "Some of these results are doubtful; see the notes after them.", "structure": {"cell": {"a": 6.564, "b": 7.227, "c": 11.515, "beta": 123.81}, "sites": [["La", "4e", 0.2122, 0.0958, 0.7467], ["Mn", "2a", 0, 0, 0], ["Zr", "2d", 0.5, 0, 0.5], ["S", "4e", 0.1252, 0.1863, 0.4435], ["S", "4e", 0.2632, 0.6914, 0.4418], ["S", "4e", 0.3657, 0.0314, 0.2472]], "relaxed_in": "r²SCAN", "starting_structure": "a calculated one from the Alexandria database"}, "values": {"electronic_permittivity": 7.2, "refractive_index": 2.68, "principal_refractive_indices": [2.632, 2.686, 2.729], "birefringence": 0.096, "reflectance_below_the_gap": 0.209, "electronic_polarisability_Å3_per_formula_unit": 36.5, "electronic_permittivity_tensor": [[7.0, 0, 0.12], [0, 7.45, 0], [0.12, 0, 7.15]], "born_charges_e": [{"site": "La", "mean": 4.19, "tensor": [[4.22, 0.24, 0.19], [0.13, 4.4, 0.13], [-0.04, 0.38, 3.96]]}, {"site": "Mn", "mean": 2.87, "tensor": [[2.67, 0.28, -0.24], [-0.25, 3.08, 0.07], [0.34, 0.07, 2.86]]}, {"site": "Zr", "mean": 5.74, "tensor": [[5.46, 0.57, 0.29], [0.17, 6.04, -0.23], [0.03, 0.1, 5.71]]}, {"site": "S1", "mean": -2.77, "tensor": [[-3.04, 0.48, 0], [0.54, -2.93, 0.13], [-0.06, 0.03, -2.34]]}, {"site": "S2", "mean": -2.9, "tensor": [[-2.58, -0.68, -0.51], [-0.65, -3.78, -0.51], [-0.45, -0.44, -2.34]]}, {"site": "S3", "mean": -2.83, "tensor": [[-2.67, 0.47, 0.29], [0.65, -2.25, 0.2], [0.37, 0.24, -3.57]]}]}, "ground_state": {"method": "r²SCAN", "program": "dft", "energy_above_hull_meV_per_atom": 15, "magnetic_order": "antiferromagnetic"}, "notes_on_the_results": {"notes": ["Where the gap without exact exchange is narrow or closed, as it is here, HSE06's electronic permittivity can be far off.", "The remaining notes are on the crystal's structure and ground state.", "Without a U, the gap in r²SCAN of a compound with moments on an open d shell can be several times too narrow."]}, "run_times": {"this_property": ["HSE06 single point (40 atoms, 9 k-points, spin-polarised): 2.7 min on 16 vCPUs (Intel Xeon).", "HSE06 DFPT permittivity and Born charges with their ground state (40 atoms, 9 k-points, further k-points of its own for the field's response, spin-polarised): 41 min on 32 vCPUs (Intel Xeon).", "Together these used 23 vCPU-hours."]}}